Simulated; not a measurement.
{"formula": "K2CuGa3Se6", "space_group": "C2/c", "property": "relaxed structure and ground state", "method": {"name": "LAK", "program": "VASP 6.6.1", "in_general": "The crystal is relaxed with density functional theory in VASP, a plane-wave PAW code, using LAK, a meta-GGA functional, with spin. DFT starts from a learned potential's guess (PET-MAD or PET-OMat) where that lies near the starting structure, and from the starting structure too where the guess goes far. A few collinear magnetic orders are tried wherever a moment survives, and the relaxation keeps the starting symmetry unless such an order lowers it. All this is at 0 K, for perfectly ordered crystals, without zero-point energy, spin–orbit coupling, a Hubbard U or long-range dispersion forces. VASP gives the energies, forces and stresses, and our own optimiser moves the atoms and the cell, with the stress corrected for the finite cutoff."}, "values": {"volume_Å3_per_atom": 27.14, "density_g_per_cm3": 4.21, "formation_energy_eV_per_atom": -0.97, "band_gap_eV": 1.61, "least_direct_gap_eV": 1.61, "magnetic_order": "none"}, "structure": {"cell": {"a": 11.223, "b": 11.243, "c": 20.85, "beta": 97.98}, "sites": [["K", "8f", 0.089, 0.1949, 0.0822], ["K", "8f", 0.1745, 0.4292, 0.4177], ["Cu", "8f", 0.249, 0.3122, 0.2498], ["Ga", "4e", 0, 0.0557, 0.25], ["Ga", "4e", 0, 0.5682, 0.25], ["Ga", "8f", 0.0345, 0.1874, 0.884], ["Ga", "8f", 0.216, 0.4373, 0.6176], ["Se", "8f", 0.0881, 0.2983, 0.5471], ["Se", "8f", 0.1002, 0.4363, 0.1808], ["Se", "8f", 0.1111, 0.0582, 0.679], ["Se", "8f", 0.1356, 0.1884, 0.3189], ["Se", "8f", 0.1473, 0.3172, 0.8211], ["Se", "8f", 0.1923, 0.0761, 0.9529]], "relaxed_in": "LAK", "starting_structure": "a measured one from the Crystallography Open Database", "before_relaxation": {"space_group": "C2/c", "cell": {"a": 11.031, "b": 11.05, "c": 20.808, "beta": 97.71}, "sites": [["K", "8f", 0.0847, 0.1906, 0.0797], ["K", "8f", 0.1667, 0.4371, 0.4196], ["Cu", "8f", 0.2499, 0.3129, 0.2504], ["Ga", "4e", 0, 0.0569, 0.25], ["Ga", "4e", 0, 0.5678, 0.25], ["Ga", "8f", 0.0323, 0.1871, 0.8809], ["Ga", "8f", 0.2174, 0.4381, 0.6202], ["Se", "8f", 0.0854, 0.302, 0.5499], ["Se", "8f", 0.101, 0.4343, 0.1808], ["Se", "8f", 0.1129, 0.0582, 0.6795], ["Se", "8f", 0.1355, 0.1903, 0.3184], ["Se", "8f", 0.1479, 0.3168, 0.8204], ["Se", "8f", 0.1862, 0.0725, 0.9505]]}}, "measured": ["Measured at an unlisted temperature: a = 11.031 Å, b = 11.050 Å, c = 20.808 Å and β = 97.71° (Ma et al., Inorganic Chemistry, 2003; COD 4313156). The relaxed volume is 3.7% larger. In the measured cell, the relaxed fractional coordinates put every atom within 0.14 Å of its measured place."], "notes_on_the_results": {"notes": ["Relaxed K₂CuGa₃Se₆: space group C2/c, 48 atoms in the primitive cell, 27.14 Å³ per atom, 4.21 g/cm³", "Neighbours: K1 and K2 have 7 Se at 3.33 to 3.70 Å [1 more Se at 4.38 Å]. Cu has 4 Se at 2.48 Å [CuSe₄ tetrahedron]. Ga1, Ga2, Ga3 and Ga4 have 4 Se at 2.43 to 2.47 Å [GaSe₄ tetrahedron, angles 103 to 116°]. Se1 and Se6 have 2 Ga at 2.46 to 2.47 Å (107° apart) and 3 K at 3.33 to 3.70 Å. Se2, Se3, Se4 and Se5 have 2 Ga at 2.43 to 2.45 Å, 1 Cu at 2.48 Å and 2 K at 3.35 to 3.48 Å. The shortest Ga–Ga distance is 3.89 Å, Cu–Ga 3.92 Å, K–Cu 3.93 Å and K–K 3.96 Å.", "Formation energy: −0.970 eV per atom, from bcc K (space group Im-3m), fcc Cu (space group Fm-3m), α-Ga (space group Cmce) and trigonal Se (space group P3_121).", "Magnetism: no moments survive from a start with parallel spins.", "Band gap (LAK): 1.61 eV, direct, at Γ. The valence bands are as high at the zone-boundary point k = (0.5, 0.5, 0), to within 0.01 eV. Here k is in the reciprocal axes of the conventional cell."]}, "run_times": {"this_calculation": ["The learned potential PET-MAD, first guess at the structure, which DFT may not use (48 atoms): 14 s on 4 vCPUs (AMD EPYC).", "VASP, LAK single point, 2 runs (48 atoms): 22 min (9 k-points, spin-polarised, light settings) and 26 min (18 k-points) on 16 vCPUs (AMD EPYC).", "The learned potential PET-OMat, finite-difference Hessian to precondition DFT's relaxation (48 atoms): 13 s on 4 vCPUs (AMD EPYC).", "VASP, LAK relaxation (48 atoms, 9 k-points, 22 steps): 3.3 h on 16 vCPUs (AMD EPYC).", "VASP, LAK single point with band energies (48 atoms, 9 k-points, bands at 61 k-points): 1.7 h on 16 vCPUs (AMD EPYC).", "Together these used 94 vCPU-hours."]}}